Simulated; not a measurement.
{"formula": "UPdSb2", "space_group": "P4/nmm", "property": "orbital make-up of the electronic states", "method": {"name": "r²SCAN, with Löwdin's projections of the states", "program": "our DFT code", "known_error": "In our tests on 61 crystals, our DFT code and VASP agreed within 0.05 eV on a centre and 1 point on a share nine times in ten, but another choice of orbitals often changes a share by 10 to 60% of itself, and typically moves a centre by 0.1 eV, or by 0.3 for an early metal's d and 0.7 for a metal's p."}, "notes": ["Our DFT code projects the states on free atoms' orbitals, made orthogonal by Löwdin's method, and our own script averages over energy, so counts and shares are approximate.", "A shell's centre is the mean energy of the middle 80% of its filled states, over all its element's atoms, and its marks are the means around their 10% and 90% points. Its count includes its share of the bonds, so a formally empty shell has one too.", "Energies are from the Fermi level, and states are counted down to −12 eV, or −17 for U 6d, Sb 5s and Sb 5p. A shell may have gaps between its marks, so its centre is a mean and needn't be a level. Weight in a distant band can pull a mark far out, and the centre too.", "In reality the 5f states of U are much changed by spin–orbit coupling and by correlation, which are left out, so their figures are only a rough guide.", "Densities of states are of both spins, and are converged to about 5%, except beside narrow peaks and in dips. Those at the Fermi level are averaged over about 0.1 eV, so beside a steep edge they take in its tail.", "The rest of the states lies in shells that aren't named, such as most elements' outer s, or in no orbital, as between the atoms. Most metals' empty p shells aren't projected on, so their neighbours' counts and shares take in part of that weight.", "The d shell of U is wide enough to take in part of the neighbours' states, so its weight in the filled states and at the Fermi level can be too high.", "These states are calculated without spin–orbit coupling, which would split Sb 5p.", "The remaining notes are on the crystal's structure and ground state.", "A partly filled 5f shell has several states in r²SCAN, and a calculation can end in one that is up to 0.1 eV per atom above the lowest, with another gap and another ranking of the magnetic orders. In our tests, r²SCAN's volumes for metals with moments on uranium ran from 4% too small to 7% too large.", "DFT can miss strong correlation in the 5f bands of uranium, so the real states at the Fermi level may be quite different.", "r²SCAN can give a metal moments that are too large, or that the real one lacks, and can choose the wrong order."], "caution": "The crystal's structure or ground state is in some doubt; see the notes after the results.", "structure": {"origin_choice": 2, "cell": {"a": 4.398, "c": 9.807}, "sites": [["U", "2c", 0.25, 0.25, 0.2477], ["Pd", "2a", 0.75, 0.25, 0], ["Sb", "2b", 0.75, 0.25, 0.5], ["Sb", "2c", 0.25, 0.25, 0.834]], "relaxed_in": "r²SCAN", "starting_structure": "a calculated one from the Materials Project"}, "values": {"filled_shells": {"U 6d": {"electrons_per_atom": 2.7, "centre_eV": null, "lower_mark_eV": null, "upper_mark_eV": -0.5}, "U 5f": {"electrons_per_atom": 3.0, "centre_eV": -0.65, "lower_mark_eV": -2.1, "upper_mark_eV": -0.2}, "Pd 4d": {"electrons_per_atom": 9.3, "centre_eV": -3.12, "lower_mark_eV": -4.6, "upper_mark_eV": -1.3}, "Sb 5s": {"electrons_per_atom": 1.5, "centre_eV": -9.48, "lower_mark_eV": -11.0, "upper_mark_eV": -4.8}, "Sb 5p": {"electrons_per_atom": 3.3, "centre_eV": -3.04, "lower_mark_eV": -5.6, "upper_mark_eV": -0.8}}, "states_at_the_fermi_level_per_eV_per_atom": 0.57, "mean_states_per_eV_per_atom_in_ranges_from_the_fermi_level": {"−1.5 to 0 eV": 0.99, "−0.3 to 0 eV": 0.81, "0 to 0.3 eV": 0.63, "0 to 1.5 eV": 0.86}, "shares_at_the_fermi_level_percent": {"U 5f": 41, "Sb 5p": 26, "U 6d": 17, "Pd 4d": 12, "Sb 5s": 2, "the rest": 3}, "states_at_the_fermi_level_per_eV_per_atom_of_its_element": {"U 6d": 0.38, "U 5f": 0.93, "Pd 4d": 0.27, "Sb 5s": 0.021, "Sb 5p": 0.29}}, "ground_state": {"method": "r²SCAN", "program": "our DFT code", "energy_above_hull_meV_per_atom": 0, "magnetic_order": "antiferromagnetic"}, "notes_on_the_results": {"notes": ["Part of U 6d lies far down, among the s bands, which pull its lower mark down to −8.9 eV, and can pull its centre too, which comes out at −3.11 eV, so neither is given as a value.", "Within 1.5 eV of the Fermi level the density of states, per eV and atom and averaged over about 0.1 eV, is highest (2.13) at +1.15 eV. It stays above half of that from +0.98 to +1.33 eV. Within 1.5 eV of the Fermi level it is lowest (0.44) at +0.45 eV.", "The remaining notes are on the crystal's structure and ground state.", "The ground state's moments on uranium are the spins alone, without the orbital moments that spin–orbit coupling brings. The real moments on uranium, and their order, may be quite different, and in many such metals they vanish.", "A distortion to a lower symmetry strains the crystal by up to 1.1% and shifts atoms by up to 0.05 Å, which is averaged out in the structure that is given.", "Spin–orbit coupling takes the ground state's density of states at the Fermi level from 0.57 to 0.41 per eV per atom. So large a change may come from a sharp peak, and is then unreliable."]}, "run_times": {"this_property": ["Our DFT code, r²SCAN single point with density of states (16 atoms, 128 k-points, 840-point k-mesh for the density of states, spin-polarised): 10 min on 16 vCPUs (AMD EPYC)."]}}